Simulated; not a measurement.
{"formula": "CsMnP2Se7", "space_group": "C2", "property": "magnetic ground state among collinear orders", "method": {"name": "r²SCAN+rVV10", "program": "dft", "known_error": "On metals of V to Ni other than oxides and halides in our tests, it told rightly whether a magnet has a net moment or is an antiferromagnet in 82 of 96, made strong magnets' net moments 14% too large on average, and gave moments to 13 of 22 that have no magnetic order. Its competing phases and elements may have used any of our builds. Put on one zero, their energies agreed within 0.13 meV per atom in nine of ten, but about one magnetic run in fifty ended in another state."}, "notes": ["The moments are spins alone, and a site's is that within a sphere whose radius is about 0.4 of its atom's shortest bond.", "The polarisation is averaged over about 0.1 eV.", "Without a U, r²SCAN+rVV10 can turn an insulating sulfide or selenide with moments into a metal, as r²SCAN did GaV₄S₈ in our tests, though most such metals had no gap in HSE06 either.", "r²SCAN+rVV10 can give a metal moments that are too large, or that the real one lacks, and can choose the wrong order."], "caution": "Some of these results are doubtful; see the notes after them.", "values": {"magnetic_order": "ferromagnetic", "kind_of_order_is_decided_in_this_method": true, "net_moment_μB_per_formula_unit": 4.0, "magnetisation_T": 0.15, "site_moments_μB": {"Mn": 3.88}, "spin_polarisation_at_fermi_level_percent": 100, "whole_band_gap_of_the_insulating_spin_eV": 1.55, "list_of_orders": [{"order": "parallel spins", "energy_meV_per_magnetic_atom": 0}, {"order": "spins opposed in none of the Mn–Mn pairs at 6.80 Å and all at 6.89 Å", "energy_meV_per_magnetic_atom": 6.7}, {"order": "spins opposed in 1/4 of the Mn–Mn pairs at 6.80 Å and none at 6.89 Å", "energy_meV_per_magnetic_atom": 23}, {"order": "spins opposed in half of the Mn–Mn pairs at 6.80 Å and none at 6.89 Å", "energy_meV_per_magnetic_atom": 38}, {"order": "spins opposed in all of the Mn–Mn pairs at 6.80 Å and all at 6.89 Å", "energy_meV_per_magnetic_atom": 83}]}, "structure": {"cell": {"a": 9.135, "b": 10.088, "c": 6.888, "beta": 98.27}, "sites": [["Cs", "2a", 0, 0, 0], ["Mn", "2b", 0, 0.586, 0.5], ["P", "4c", 0.1981, 0.2345, 0.5778], ["Se", "2b", 0, 0.0931, 0.5], ["Se", "4c", 0.1357, 0.4061, 0.7365], ["Se", "4c", 0.1517, 0.6111, 0.2206], ["Se", "4c", 0.1902, 0.7595, 0.6782]], "relaxed_in": "r²SCAN+rVV10", "starting_structure": "a calculated one from the Open Quantum Materials Database"}, "ground_state": {"method": "r²SCAN+rVV10", "program": "dft", "energy_above_hull_meV_per_atom": 32}, "notes_on_the_results": {"notes": ["By their coarse meshes of k-points, the list's energies can be several meV off.", "This is the lowest state found from seven collinear starts. The list's distances and energies, per Mn, are from rougher runs with fewer k-points, on the structure relaxed from parallel spins. With the full k-points, and relaxed only where that promised a gain, the best other state lies 6.3 meV per Mn higher. The list leaves out further states, from +41 up.", "The ground state's Fermi level lies about 0.4 eV below a gap of about 0.3 eV, with 1 hole between them for every 11 atoms. It is a half-metal, with its gap in the minority spin."]}}